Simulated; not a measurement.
{"formula": "ScNiRhGe3", "space_group": "I4/mmm", "property": "relaxed structure and formation energy", "method": {"name": "r²SCAN", "program": "dft", "known_error": "On alloys and other crystals with few anions or none in our tests, it missed measured formation enthalpies by 0.05 eV per atom and volumes by 1.5% on average. Its competing phases and elements may have used any of our builds. Put on one zero, their energies agreed within 0.13 meV per atom in nine of ten, but about one magnetic run in fifty ended in another state."}, "notes": ["A learned potential took the relaxation's first steps, and DFT finished it. No distortion of lower symmetry was looked for, except any that an order of spins or orbitals brings, so the crystal may be unstable against one.", "The hull is built from a list of measured and predicted phases of these elements, in the same method. Most of those were relaxed by a learned potential and then loosely by DFT, which in a few left the potential's cell as it was.", "In our tests the cohesive energies of 22 transition metals missed by 0.4 eV per atom on average, and a compound carries its elements' errors in proportion.", "The states at the Fermi level are averaged over about 0.1 eV.", "A label such as Ge1 counts that element's sites, in the structure's order.", "The formation energy is relative to hcp Sc (ferromagnetic in r²SCAN, unlike the real metal; the moments lower that metal by about 40 meV per Sc atom), ferromagnetic fcc Ni, fcc Rh and diamond Ge.", "Our list of phases has no other structure of this formula, so none was compared."], "structure": {"cell": {"a": 4.022, "c": 24.012}, "sites": [["Sc", "4e", 0, 0, 0.1488], ["Ni", "4e", 0, 0, 0.4019], ["Rh", "4d", 0, 0.5, 0.25], ["Ge", "4e", 0, 0, 0.3078], ["Ge", "8g", 0, 0.5, 0.0518]], "relaxed_in": "r²SCAN", "before_relaxation": {"source": "a calculated one, made by putting other elements into a structure from the Materials Project or the Crystallography Open Database and relaxing it with the learned potential PET-OMat", "space_group": "I4/mmm", "cell": {"a": 4.054, "c": 24.25}, "sites": [["Sc", "4e", 0, 0, 0.149], ["Ni", "4e", 0, 0, 0.4009], ["Rh", "4d", 0, 0.5, 0.25], ["Ge", "4e", 0, 0, 0.3075], ["Ge", "8g", 0, 0.5, 0.0518]]}}, "values": {"formation_energy_eV_per_atom": -0.603, "energy_above_hull_meV_per_atom": 33, "cohesive_energy_eV_per_atom": 4.9, "band_gap_eV": 0.0, "states_at_fermi_level_per_eV_per_atom": 0.37, "unenhanced_sommerfeld_coefficient_mJ_per_K2_per_mol_of_atoms": 0.88, "density_g_per_cm3": 7.26, "volume_Å3_per_atom": 16.19, "magnetic_order": "none", "dimensions_of_bonding": 3, "is_polar": false, "nearest_neighbours_Å": {"Ni–Ge": 2.26, "Rh–Ge": 2.44, "Sc–Ge": 3.03}, "neighbours": {"Sc": "8 Ge (4 at 3.03 and 4 at 3.08 Å), 4 Ni at 3.09 Å and 4 Rh at 3.15 Å", "Ni": "5 Ge (1 at 2.26 and 4 at 2.30 Å) and 4 Sc at 3.09 Å", "Rh": "4 Ge at 2.44 Å, 4 Rh at 2.84 Å and 4 Sc at 3.15 Å [distorted cuboctahedron]", "Ge1": "1 Ni at 2.26 Å, 4 Rh at 2.44 Å and 4 Sc at 3.03 Å", "Ge2": "2 Ni at 2.30 Å, 5 Ge (1 at 2.49 and 4 at 2.84 Å) and 2 Sc at 3.08 Å"}, "lowest_mixture_of_other_formulas": [{"formula": "Sc4Rh7Ge6", "space_group": "Im-3m", "share_of_atoms": 0.405, "formation_energy_eV_per_atom": -0.982, "structure_is_from": "the Materials Project"}, {"formula": "Sc3Ni4Ge4", "space_group": "Immm", "share_of_atoms": 0.262, "formation_energy_eV_per_atom": -0.764, "structure_is_from": "the Materials Project"}, {"formula": "Ge", "share_of_atoms": 0.191}, {"formula": "NiGe", "space_group": "Pnma", "share_of_atoms": 0.143, "formation_energy_eV_per_atom": -0.263, "structure_is_from": "the Materials Project"}], "energy_above_that_mixture_meV_per_atom": 33}, "notes_on_the_results": {"notes": ["No lower state came from starting with parallel or opposed spins."]}, "run_times": {"relaxation_and_ground_state": ["r²SCAN single point, 8 runs (12 atoms): from 9 s (144 k-points, light settings) to 36 s (576 k-points) on 4 vCPUs (Intel Xeon), summing to 3.0 min.", "r²SCAN single point, 4 runs (24 atoms, spin-polarised, light settings): from 14 s (72 k-points) to 39 s (100 k-points) on 16 vCPUs (Intel Xeon), summing to 1.9 min.", "r²SCAN relaxation (12 atoms, 243 k-points, 5 steps): 8 s on 16 vCPUs (Intel Xeon).", "r²SCAN single point with band energies (12 atoms, 256 k-points, bands at 106 k-points): 14 s on 16 vCPUs (Intel Xeon).", "Together these used 48 vCPU-minutes."]}}